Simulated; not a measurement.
{"material": "amorphous Si₀.₈Zr₀.₂O₂ on 4H-SiC", "family": "amorphous insulators on GaN and silicon carbide", "design": {"channel": "4H-SiC", "host": "Si", "guest": "Zr", "share": 0.2, "nitrogen": 0}, "what": "one periodic stack of amorphous Si₀.₈Zr₀.₂O₂ and 4H-SiC(0001), with two interfaces", "formula": "Zr7C120H24O82Si148", "method": "Quenched from the melt with the learned potential PET-MAD, and partly relaxed in r²SCAN with the channel's inner planes held. The barriers use this stack's line-up, HSE06 edges for the channel, and dielectric-dependent PBE0 edges for the vibrating glass. The channel is two mirrored halves, whose backs are capped with hydrogen and face each other across a gap.", "check_against_measurements": {"summary": "Barriers for holes were compared with 18 photoemission values from three groups, mostly of simple oxides on GaN. A change of insulator within one group's values was 0.63 eV off, against 1.03 eV for predicting no change, but among the metal oxides alone it was hardly better than predicting no change. Barriers for electrons failed the same check (1.6 eV off, no better than no change), and oxynitrides, the interface's own dipole and the other properties are unchecked.", "properties": {"barrier for holes": {"bar": "missed, with an error in a change of 0.63 eV, where 0.5 was allowed and predicting no change gives 1.03", "least_change_taken_as_resolved": "0.65 eV"}}, "failed": {"barrier for electrons": "an error in a change of 1.63 eV, against a bar of 0.50 and 1.60 for predicting no change"}}, "known_limit": "Against 12 measured cases on GaN and SiC, ten of this method's conduction edges were within about 0.8 eV, as often high as low. MgO's was about 3 eV too low, and that of an oxide of Al and Ti 1.5 eV too high. So a change in the barrier for electrons between insulators was no better than predicting none.", "caveats": ["By our own rule, a cell is partly crystallised if its cations' strongest Bragg peak is over half a perfect crystal's. Glassy ones have 0.15 to 0.4 of it, and some lie between.", "The hybrid's gaps of these glasses can miss those of real films by about 2 eV either way. Silica's is 9.9 eV against a measured 8.9 (Afanas'ev and Stesmans, 2000), and MgO's barriers on GaN are 2.3 eV for holes and 0.1 for electrons, against a measured 1.2 and 2.8 (Supardan and colleagues, 2019)."], "against_photoemission": "This very pair wasn't compared. In the check's SiO₂ on 4H-SiC, the insulator's conduction edge over the channel's valence edge is 0.13 eV above one group's measured value, and the barrier for holes is 0.88 eV above one group's measured value. This design may miss by another amount.", "quench_ps": 13.8, "partly_crystallised": false, "strongest_bragg_peak_of_the_cations": 0.471, "barriers_ev": {"electrons": 3.262, "holes": 2.581}, "r2scan_gap_at_one_k_point_ev": 1.056, "largest_force_left_ev_angstrom": 0.056, "structure_from_learned_potential": {"lattice_angstrom": [[9.228, 5.328, 0.0], [-9.228, 5.328, 0.0], [0.0, 0.0, 46.994]], "sites_fractional": [["Si", 0.0072, 0.5126, 0.5845], ["Si", 0.1659, 0.8401, 0.5807], ["Si", 0.9998, 0.0049, 0.5838], ["Si", 0.1677, 0.3347, 0.5834], ["Si", 0.3365, 0.6695, 0.582], ["Si", 0.3375, 0.1719, 0.5832], ["Si", 0.5023, 0.5036, 0.5836], ["Si", 0.6713, 0.8394, 0.5831], ["Si", 0.4961, 0.9956, 0.5845], ["Si", 0.6698, 0.3337, 0.5848], ["Si", 0.8323, 0.6694, 0.5827], ["Si", 0.837, 0.1711, 0.5841], ["C", 0.1705, 0.6728, 0.5692], ["C", 0.3358, 0.0045, 0.5699], ["C", 0.1688, 0.1693, 0.5698], ["C", 0.3343, 0.5014, 0.57], ["C", 0.5025, 0.8355, 0.5696], ["C", 0.5055, 0.3379, 0.5702], ["C", 0.667, 0.67, 0.57], ["C", 0.8349, 0.0049, 0.5694], ["C", 0.6651, 0.165, 0.5715], ["C", 0.8357, 0.5022, 0.5709], ["C", 0.9974, 0.8365, 0.5693], ["C", 0.0033, 0.3416, 0.5711], ["Si", 0.167, 0.667, 0.5293], ["Si", 0.3343, 0.0012, 0.5296], ["Si", 0.1668, 0.167, 0.5298], ["Si", 0.3333, 0.4998, 0.5297], ["Si", 0.5008, 0.8341, 0.5295], ["Si", 0.5012, 0.3342, 0.5299], ["Si", 0.6666, 0.6672, 0.5297], ["Si", 0.8335, 0.0009, 0.5297], ["Si", 0.6659, 0.1659, 0.5304], ["Si", 0.8336, 0.4999, 0.5301], ["Si", 0.999, 0.834, 0.5294], ["Si", 0.0006, 0.3351, 0.5302], ["C", 0.1667, 0.5, 0.5163], ["C", 0.3333, 0.8333, 0.5163], ["C", 0.1667, 1.0, 0.5163], ["C", 0.3333, 0.3333, 0.5163], ["C", 0.5, 0.6667, 0.5163], ["C", 0.5, 0.1667, 0.5163], ["C", 0.6667, 0.5, 0.5163], ["C", 0.8333, 0.8333, 0.5163], ["C", 0.6667, 1.0, 0.5163], ["C", 0.8333, 0.3333, 0.5163], ["C", 0.0, 0.6667, 0.5163], ["C", 0.0, 0.1667, 0.5163], ["Si", 0.1667, 0.5, 0.476], ["Si", 0.3333, 0.8333, 0.476], ["Si", 0.1667, 1.0, 0.476], ["Si", 0.3333, 0.3333, 0.476], ["Si", 0.5, 0.6667, 0.476], ["Si", 0.5, 0.1667, 0.476], ["Si", 0.6667, 0.5, 0.476], ["Si", 0.8333, 0.8333, 0.476], ["Si", 0.6667, 1.0, 0.476], ["Si", 0.8333, 0.3333, 0.476], ["Si", 0.0, 0.6667, 0.476], ["Si", 0.0, 0.1667, 0.476], ["C", 0.1667, 0.6667, 0.4626], ["C", 0.3333, 0.0, 0.4626], ["C", 0.1667, 0.1667, 0.4626], ["C", 0.3333, 0.5, 0.4626], ["C", 0.5, 0.8333, 0.4626], ["C", 0.5, 0.3333, 0.4626], ["C", 0.6667, 0.6667, 0.4626], ["C", 0.8333, 0.0, 0.4626], ["C", 0.6667, 0.1667, 0.4626], ["C", 0.8333, 0.5, 0.4626], ["C", 0.0, 0.8333, 0.4626], ["C", 0.0, 0.3333, 0.4626], ["Si", 0.1667, 0.6667, 0.4224], ["Si", 0.3333, 0.0, 0.4224], ["Si", 0.1667, 0.1667, 0.4224], ["Si", 0.3333, 0.5, 0.4224], ["Si", 0.5, 0.8333, 0.4224], ["Si", 0.5, 0.3333, 0.4224], ["Si", 0.6667, 0.6667, 0.4224], ["Si", 0.8333, 0.0, 0.4224], ["Si", 0.6667, 0.1667, 0.4224], ["Si", 0.8333, 0.5, 0.4224], ["Si", 0.0, 0.8333, 0.4224], ["Si", 0.0, 0.3333, 0.4224], ["C", 1.0, 0.5, 0.4091], ["C", 0.1667, 0.8333, 0.4091], ["C", 0.0, 0.0, 0.4091], ["C", 0.1667, 0.3333, 0.4091], ["C", 0.3333, 0.6667, 0.4091], ["C", 0.3333, 0.1667, 0.4091], ["C", 0.5, 0.5, 0.4091], ["C", 0.6667, 0.8333, 0.4091], ["C", 0.5, 1.0, 0.4091], ["C", 0.6667, 0.3333, 0.4091], ["C", 0.8333, 0.6667, 0.4091], ["C", 0.8333, 0.1667, 0.4091], ["Si", 1.0, 0.5, 0.3688], ["Si", 0.1667, 0.8333, 0.3688], ["Si", 0.0, 0.0, 0.3688], ["Si", 0.1667, 0.3333, 0.3688], ["Si", 0.3333, 0.6667, 0.3688], ["Si", 0.3333, 0.1667, 0.3688], ["Si", 0.5, 0.5, 0.3688], ["Si", 0.6667, 0.8333, 0.3688], ["Si", 0.5, 1.0, 0.3688], ["Si", 0.6667, 0.3333, 0.3688], ["Si", 0.8333, 0.6667, 0.3688], ["Si", 0.8333, 0.1667, 0.3688], ["C", 0.1667, 0.6667, 0.3554], ["C", 0.3333, 0.0, 0.3554], ["C", 0.1667, 0.1667, 0.3554], ["C", 0.3333, 0.5, 0.3554], ["C", 0.5, 0.8333, 0.3554], ["C", 0.5, 0.3333, 0.3554], ["C", 0.6667, 0.6667, 0.3554], ["C", 0.8333, 0.0, 0.3554], ["C", 0.6667, 0.1667, 0.3554], ["C", 0.8333, 0.5, 0.3554], ["C", 0.0, 0.8333, 0.3554], ["C", 0.0, 0.3333, 0.3554], ["H", 0.1667, 0.6667, 0.3326], ["H", 0.3333, 0.0, 0.3326], ["H", 0.1667, 0.1667, 0.3326], ["H", 0.3333, 0.5, 0.3326], ["H", 0.5, 0.8333, 0.3326], ["H", 0.5, 0.3333, 0.3326], ["H", 0.6667, 0.6667, 0.3326], ["H", 0.8333, 0.0, 0.3326], ["H", 0.6667, 0.1667, 0.3326], ["H", 0.8333, 0.5, 0.3326], ["H", 0.0, 0.8333, 0.3326], ["H", 0.0, 0.3333, 0.3326], ["Si", 0.9956, 0.5009, 0.999], ["Si", 0.1657, 0.8388, 0.0013], ["Si", 0.9994, 0.0011, 0.002], ["Si", 0.1664, 0.3368, 0.0067], ["Si", 0.3321, 0.6742, 0.9987], ["Si", 0.336, 0.1707, 0.0009], ["Si", 0.5031, 0.5038, 0.9982], ["Si", 0.6709, 0.841, 0.998], ["Si", 0.497, 0.0069, 0.001], ["Si", 0.6627, 0.3336, 0.9994], ["Si", 0.8382, 0.675, 0.9998], ["Si", 0.8266, 0.1617, 0.9999], ["C", 0.1638, 0.668, 0.0127], ["C", 0.3308, 0.0029, 0.015], ["C", 0.1679, 0.1705, 0.0133], ["C", 0.3345, 0.5052, 0.0119], ["C", 0.5013, 0.8381, 0.012], ["C", 0.5002, 0.3383, 0.0137], ["C", 0.6675, 0.6716, 0.0117], ["C", 0.8337, 0.0019, 0.0141], ["C", 0.6669, 0.1705, 0.014], ["C", 0.8305, 0.5022, 0.0122], ["C", 0.0005, 0.8368, 0.0155], ["C", 0.9968, 0.333, 0.0124], ["Si", 0.166, 0.6672, 0.0533], ["Si", 0.3331, 0.0004, 0.0542], ["Si", 0.1671, 0.1667, 0.0544], ["Si", 0.3345, 0.5016, 0.0537], ["Si", 0.5005, 0.8344, 0.0529], ["Si", 0.5009, 0.3346, 0.0536], ["Si", 0.6671, 0.6677, 0.0528], ["Si", 0.8324, 0.9993, 0.0538], ["Si", 0.6665, 0.1672, 0.0537], ["Si", 0.8325, 0.5006, 0.053], ["Si", 0.9996, 0.8333, 0.0545], ["Si", 0.9987, 0.3331, 0.054], ["C", 0.1667, 0.5, 0.0669], ["C", 0.3333, 0.8333, 0.0669], ["C", 0.1667, 1.0, 0.0669], ["C", 0.3333, 0.3333, 0.0669], ["C", 0.5, 0.6667, 0.0669], ["C", 0.5, 0.1667, 0.0669], ["C", 0.6667, 0.5, 0.0669], ["C", 0.8333, 0.8333, 0.0669], ["C", 0.6667, 1.0, 0.0669], ["C", 0.8333, 0.3333, 0.0669], ["C", 0.0, 0.6667, 0.0669], ["C", 0.0, 0.1667, 0.0669], ["Si", 0.1667, 0.5, 0.1072], ["Si", 0.3333, 0.8333, 0.1072], ["Si", 0.1667, 1.0, 0.1072], ["Si", 0.3333, 0.3333, 0.1072], ["Si", 0.5, 0.6667, 0.1072], ["Si", 0.5, 0.1667, 0.1072], ["Si", 0.6667, 0.5, 0.1072], ["Si", 0.8333, 0.8333, 0.1072], ["Si", 0.6667, 1.0, 0.1072], ["Si", 0.8333, 0.3333, 0.1072], ["Si", 0.0, 0.6667, 0.1072], ["Si", 0.0, 0.1667, 0.1072], ["C", 0.1667, 0.6667, 0.1206], ["C", 0.3333, 0.0, 0.1206], ["C", 0.1667, 0.1667, 0.1206], ["C", 0.3333, 0.5, 0.1206], ["C", 0.5, 0.8333, 0.1206], ["C", 0.5, 0.3333, 0.1206], ["C", 0.6667, 0.6667, 0.1206], ["C", 0.8333, 0.0, 0.1206], ["C", 0.6667, 0.1667, 0.1206], ["C", 0.8333, 0.5, 0.1206], ["C", 0.0, 0.8333, 0.1206], ["C", 0.0, 0.3333, 0.1206], ["Si", 0.1667, 0.6667, 0.1607], ["Si", 0.3333, 0.0, 0.1607], ["Si", 0.1667, 0.1667, 0.1607], ["Si", 0.3333, 0.5, 0.1607], ["Si", 0.5, 0.8333, 0.1607], ["Si", 0.5, 0.3333, 0.1607], ["Si", 0.6667, 0.6667, 0.1607], ["Si", 0.8333, 0.0, 0.1607], ["Si", 0.6667, 0.1667, 0.1607], ["Si", 0.8333, 0.5, 0.1607], ["Si", 0.0, 0.8333, 0.1607], ["Si", 0.0, 0.3333, 0.1607], ["C", 1.0, 0.5, 0.174], ["C", 0.1667, 0.8333, 0.174], ["C", 0.0, 0.0, 0.174], ["C", 0.1667, 0.3333, 0.174], ["C", 0.3333, 0.6667, 0.174], ["C", 0.3333, 0.1667, 0.174], ["C", 0.5, 0.5, 0.174], ["C", 0.6667, 0.8333, 0.174], ["C", 0.5, 1.0, 0.174], ["C", 0.6667, 0.3333, 0.174], ["C", 0.8333, 0.6667, 0.174], ["C", 0.8333, 0.1667, 0.174], ["Si", 1.0, 0.5, 0.2143], ["Si", 0.1667, 0.8333, 0.2143], ["Si", 0.0, 0.0, 0.2143], ["Si", 0.1667, 0.3333, 0.2143], ["Si", 0.3333, 0.6667, 0.2143], ["Si", 0.3333, 0.1667, 0.2143], ["Si", 0.5, 0.5, 0.2143], ["Si", 0.6667, 0.8333, 0.2143], ["Si", 0.5, 1.0, 0.2143], ["Si", 0.6667, 0.3333, 0.2143], ["Si", 0.8333, 0.6667, 0.2143], ["Si", 0.8333, 0.1667, 0.2143], ["C", 0.1667, 0.6667, 0.2277], ["C", 0.3333, 0.0, 0.2277], ["C", 0.1667, 0.1667, 0.2277], ["C", 0.3333, 0.5, 0.2277], ["C", 0.5, 0.8333, 0.2277], ["C", 0.5, 0.3333, 0.2277], ["C", 0.6667, 0.6667, 0.2277], ["C", 0.8333, 0.0, 0.2277], ["C", 0.6667, 0.1667, 0.2277], ["C", 0.8333, 0.5, 0.2277], ["C", 0.0, 0.8333, 0.2277], ["C", 0.0, 0.3333, 0.2277], ["H", 0.1667, 0.6667, 0.2505], ["H", 0.3333, 0.0, 0.2505], ["H", 0.1667, 0.1667, 0.2505], ["H", 0.3333, 0.5, 0.2505], ["H", 0.5, 0.8333, 0.2505], ["H", 0.5, 0.3333, 0.2505], ["H", 0.6667, 0.6667, 0.2505], ["H", 0.8333, 0.0, 0.2505], ["H", 0.6667, 0.1667, 0.2505], ["H", 0.8333, 0.5, 0.2505], ["H", 0.0, 0.8333, 0.2505], ["H", 0.0, 0.3333, 0.2505], ["O", 0.3347, 0.4412, 0.8691], ["Si", 0.4865, 0.1708, 0.9512], ["O", 0.2954, 0.3506, 0.7971], ["O", 0.5479, 0.056, 0.7224], ["Si", 0.5105, 0.5271, 0.9286], ["O", 0.8808, 0.3039, 0.9188], ["O", 0.5026, 0.5084, 0.9641], ["Si", 0.683, 0.8294, 0.8146], ["O", 0.673, 0.8427, 0.6178], ["O", 0.2481, 0.7707, 0.6569], ["O", 0.2701, 0.6079, 0.7978], ["O", 0.1716, 0.3277, 0.6188], ["Si", 0.3757, 0.7839, 0.7982], ["O", 0.9512, 0.5717, 0.9159], ["Zr", 0.4098, 0.2996, 0.874], ["O", 0.6246, 0.8672, 0.7379], ["O", 0.6903, 0.3193, 0.7707], ["Si", 0.1748, 0.3201, 0.8587], ["O", 0.4109, 0.8649, 0.7673], ["O", 0.3402, 0.6756, 0.6172], ["O", 0.5236, 0.8037, 0.8105], ["O", 0.0109, 0.9953, 0.9676], ["Si", 0.7916, 0.5052, 0.7778], ["Zr", 0.4497, 0.9641, 0.8973], ["O", 0.6684, 0.692, 0.8313], ["O", 0.7745, 0.1615, 0.8717], ["O", 0.1552, 0.4996, 0.9271], ["Si", 0.5824, 0.3539, 0.7498], ["O", 0.6792, 0.327, 0.6196], ["O", 0.9153, 0.96, 0.7405], ["O", 0.5192, 0.8158, 0.6612], ["Si", 0.7389, 0.0074, 0.9418], ["O", 0.8275, 0.6664, 0.6174], ["O", 0.157, 0.074, 0.7729], ["O", 0.9042, 0.3081, 0.7172], ["O", 0.8653, 0.3657, 0.6641], ["Zr", 0.1723, 0.7757, 0.7022], ["O", 0.3749, 0.1513, 0.8101], ["O", 0.3286, 0.8798, 0.8183], ["O", 0.6792, 0.5281, 0.7569], ["O", 0.1555, 0.8425, 0.6153], ["Si", 0.9896, 0.462, 0.9309], ["O", 0.0109, 0.8646, 0.9196], ["O", 0.0789, 0.3323, 0.6743], ["O", 0.0779, 0.3626, 0.7753], ["O", 0.5951, 0.1052, 0.8267], ["O", 0.6922, 0.8654, 0.9634], ["Si", 0.4199, 0.0507, 0.829], ["Si", 0.404, 0.8134, 0.6386], ["O", 0.7834, 0.5435, 0.81], ["Si", 0.0854, 0.0096, 0.7415], ["O", 0.8547, 0.1816, 0.6181], ["O", 0.1055, 0.8756, 0.7293], ["Si", 0.6716, 0.0416, 0.8482], ["Si", 0.8072, 0.6521, 0.6514], ["O", 0.3508, 0.1863, 0.6179], ["O", 0.9754, 0.4769, 0.9654], ["O", 0.9931, 0.0137, 0.6178], ["O", 0.6344, 0.3119, 0.9648], ["Si", 0.1963, 0.4303, 0.8001], ["O", 0.7601, 0.8476, 0.7843], ["Si", 0.9851, 0.3954, 0.6886], ["Si", 0.4877, 0.8943, 0.7362], ["O", 0.3401, 0.0735, 0.6957], ["Si", 0.5179, 0.1568, 0.7009], ["O", 0.7114, 0.4884, 0.6627], ["Si", 0.8931, 0.1942, 0.8964], ["Si", 0.3049, 0.2098, 0.7863], ["O", 0.3011, 0.7772, 0.9137], ["Si", 0.3074, 0.6495, 0.9303], ["Zr", 0.981, 0.1541, 0.6468], ["O", 0.1674, 0.148, 0.7201], ["O", 0.5948, 0.4313, 0.8535], ["O", 0.5892, 0.197, 0.6696], ["O", 0.9426, 0.5302, 0.7671], ["O", 0.468, 0.1451, 0.918], ["O", 0.8718, 0.7084, 0.9658], ["O", 0.9836, 0.7144, 0.661], ["O", 0.3481, 0.175, 0.9665], ["O", 0.3278, 0.6822, 0.9649], ["Si", 0.7755, 0.9473, 0.7568], ["O", 0.4705, 0.9614, 0.6196], ["O", 0.8103, 0.1408, 0.9659], ["Zr", 0.8643, 0.6792, 0.9013], ["O", 0.6765, 0.6165, 0.9181], ["O", 0.434, 0.3695, 0.9149], ["O", 0.5413, 0.9155, 0.8665], ["O", 0.797, 0.1014, 0.7665], ["O", 0.2088, 0.1875, 0.856], ["O", 0.3855, 0.3347, 0.6828], ["Zr", 0.3414, 0.3339, 0.6412], ["Si", 0.7125, 0.3411, 0.6534], ["O", 0.3971, 0.0759, 0.8628], ["O", 0.419, 0.2722, 0.76], ["O", 0.4937, 0.4981, 0.6184], ["O", 0.5997, 0.9831, 0.9251], ["O", 0.0283, 0.556, 0.6198], ["O", 0.7323, 0.7386, 0.6637], ["O", 0.8613, 0.0544, 0.9169], ["O", 0.1539, 0.8501, 0.9668], ["O", 0.4851, 0.0317, 0.9675], ["O", 0.3502, 0.7929, 0.7157], ["Si", 0.016, 0.8577, 0.953], ["O", 0.4387, 0.6256, 0.9216], ["Zr", 0.8935, 0.3134, 0.7581], ["Si", 0.258, 0.1732, 0.6915], ["Si", 0.6851, 0.8539, 0.6523], ["O", 0.0509, 0.2725, 0.883], ["O", 0.8013, 0.0055, 0.6658], ["O", 0.8551, 0.6604, 0.8603], ["O", 0.1222, 0.377, 0.8314], ["Si", 0.7199, 0.5769, 0.8386], ["O", 0.1586, 0.1312, 0.6632], ["Si", 0.0944, 0.7092, 0.6369], ["O", 0.7665, 0.98, 0.8328], ["O", 0.5867, 0.3109, 0.7174], ["O", 0.0673, 0.5665, 0.6983]]}, "structure_after_r2scan": {"lattice_angstrom": [[9.228, 5.328, 0.0], [-9.228, 5.328, 0.0], [0.0, 0.0, 46.994]], "sites_fractional": [["Si", 0.0062, 0.508, 0.5841], ["Si", 0.1647, 0.8355, 0.5807], ["Si", 0.9992, 0.9998, 0.5831], ["Si", 0.167, 0.3301, 0.5833], ["Si", 0.3356, 0.6654, 0.5816], ["Si", 0.3364, 0.1682, 0.5831], ["Si", 0.5005, 0.4988, 0.5837], ["Si", 0.6704, 0.8348, 0.5828], ["Si", 0.495, 0.9912, 0.5842], ["Si", 0.6696, 0.3289, 0.5847], ["Si", 0.8309, 0.6644, 0.5826], ["Si", 0.8361, 0.1662, 0.5839], ["C", 0.17, 0.6693, 0.5691], ["C", 0.3346, 0.0007, 0.57], ["C", 0.1682, 0.1655, 0.5695], ["C", 0.3332, 0.4975, 0.5699], ["C", 0.5021, 0.8318, 0.5694], ["C", 0.5052, 0.3341, 0.5704], ["C", 0.6659, 0.6657, 0.57], ["C", 0.8341, 0.0006, 0.5692], ["C", 0.6645, 0.161, 0.5714], ["C", 0.8347, 0.4982, 0.5708], ["C", 0.9965, 0.8317, 0.5692], ["C", 0.0025, 0.3375, 0.5711], ["Si", 0.1669, 0.6666, 0.5292], ["Si", 0.334, 0.0006, 0.5296], ["Si", 0.1668, 0.1664, 0.5297], ["Si", 0.3331, 0.4991, 0.5297], ["Si", 0.5008, 0.8336, 0.5295], ["Si", 0.5013, 0.3337, 0.5301], ["Si", 0.6663, 0.6663, 0.5298], ["Si", 0.8333, 0.0001, 0.5296], ["Si", 0.6657, 0.1649, 0.5304], ["Si", 0.8334, 0.4992, 0.5301], ["Si", 0.9987, 0.8331, 0.5294], ["Si", 0.0006, 0.3345, 0.5302], ["C", 0.1667, 0.5, 0.5163], ["C", 0.3333, 0.8333, 0.5163], ["C", 0.1667, 1.0, 0.5163], ["C", 0.3333, 0.3333, 0.5163], ["C", 0.5, 0.6667, 0.5163], ["C", 0.5, 0.1667, 0.5163], ["C", 0.6667, 0.5, 0.5163], ["C", 0.8333, 0.8333, 0.5163], ["C", 0.6667, 1.0, 0.5163], ["C", 0.8333, 0.3333, 0.5163], ["C", 0.0, 0.6667, 0.5163], ["C", 0.0, 0.1667, 0.5163], ["Si", 0.1667, 0.5, 0.476], ["Si", 0.3333, 0.8333, 0.476], ["Si", 0.1667, 1.0, 0.476], ["Si", 0.3333, 0.3333, 0.476], ["Si", 0.5, 0.6667, 0.476], ["Si", 0.5, 0.1667, 0.476], ["Si", 0.6667, 0.5, 0.476], ["Si", 0.8333, 0.8333, 0.476], ["Si", 0.6667, 1.0, 0.476], ["Si", 0.8333, 0.3333, 0.476], ["Si", 0.0, 0.6667, 0.476], ["Si", 0.0, 0.1667, 0.476], ["C", 0.1667, 0.6667, 0.4626], ["C", 0.3333, 0.0, 0.4626], ["C", 0.1667, 0.1667, 0.4626], ["C", 0.3333, 0.5, 0.4626], ["C", 0.5, 0.8333, 0.4626], ["C", 0.5, 0.3333, 0.4626], ["C", 0.6667, 0.6667, 0.4626], ["C", 0.8333, 0.0, 0.4626], ["C", 0.6667, 0.1667, 0.4626], ["C", 0.8333, 0.5, 0.4626], ["C", 0.0, 0.8333, 0.4626], ["C", 0.0, 0.3333, 0.4626], ["Si", 0.1667, 0.6667, 0.4224], ["Si", 0.3333, 0.0, 0.4224], ["Si", 0.1667, 0.1667, 0.4224], ["Si", 0.3333, 0.5, 0.4224], ["Si", 0.5, 0.8333, 0.4224], ["Si", 0.5, 0.3333, 0.4224], ["Si", 0.6667, 0.6667, 0.4224], ["Si", 0.8333, 0.0, 0.4224], ["Si", 0.6667, 0.1667, 0.4224], ["Si", 0.8333, 0.5, 0.4224], ["Si", 0.0, 0.8333, 0.4224], ["Si", 0.0, 0.3333, 0.4224], ["C", 1.0, 0.5, 0.4091], ["C", 0.1667, 0.8333, 0.4091], ["C", 0.0, 0.0, 0.4091], ["C", 0.1667, 0.3333, 0.4091], ["C", 0.3333, 0.6667, 0.4091], ["C", 0.3333, 0.1667, 0.4091], ["C", 0.5, 0.5, 0.4091], ["C", 0.6667, 0.8333, 0.4091], ["C", 0.5, 1.0, 0.4091], ["C", 0.6667, 0.3333, 0.4091], ["C", 0.8333, 0.6667, 0.4091], ["C", 0.8333, 0.1667, 0.4091], ["Si", 1.0, 0.5, 0.3688], ["Si", 0.1667, 0.8333, 0.3688], ["Si", 0.0, 0.0, 0.3688], ["Si", 0.1667, 0.3333, 0.3688], ["Si", 0.3333, 0.6667, 0.3688], ["Si", 0.3333, 0.1667, 0.3688], ["Si", 0.5, 0.5, 0.3688], ["Si", 0.6667, 0.8333, 0.3688], ["Si", 0.5, 1.0, 0.3688], ["Si", 0.6667, 0.3333, 0.3688], ["Si", 0.8333, 0.6667, 0.3688], ["Si", 0.8333, 0.1667, 0.3688], ["C", 0.1667, 0.6667, 0.3554], ["C", 0.3333, 0.0, 0.3554], ["C", 0.1667, 0.1667, 0.3554], ["C", 0.3333, 0.5, 0.3554], ["C", 0.5, 0.8333, 0.3554], ["C", 0.5, 0.3333, 0.3554], ["C", 0.6667, 0.6667, 0.3554], ["C", 0.8333, 0.0, 0.3554], ["C", 0.6667, 0.1667, 0.3554], ["C", 0.8333, 0.5, 0.3554], ["C", 0.0, 0.8333, 0.3554], ["C", 0.0, 0.3333, 0.3554], ["H", 0.1667, 0.6667, 0.3326], ["H", 0.3333, 0.0, 0.3326], ["H", 0.1667, 0.1667, 0.3326], ["H", 0.3333, 0.5, 0.3326], ["H", 0.5, 0.8333, 0.3326], ["H", 0.5, 0.3333, 0.3326], ["H", 0.6667, 0.6667, 0.3326], ["H", 0.8333, 0.0, 0.3326], ["H", 0.6667, 0.1667, 0.3326], ["H", 0.8333, 0.5, 0.3326], ["H", 0.0, 0.8333, 0.3326], ["H", 0.0, 0.3333, 0.3326], ["Si", 0.9939, 0.4961, 0.9984], ["Si", 0.1649, 0.8356, 0.0009], ["Si", 0.9981, 0.9981, 0.0015], ["Si", 0.1659, 0.3344, 0.0067], ["Si", 0.3306, 0.6696, 0.9986], ["Si", 0.3344, 0.1676, 0.0004], ["Si", 0.5031, 0.5019, 0.9986], ["Si", 0.6696, 0.8372, 0.9983], ["Si", 0.4957, 0.0039, 0.0001], ["Si", 0.6608, 0.33, 0.9984], ["Si", 0.8371, 0.6718, 0.9996], ["Si", 0.8267, 0.1593, 0.9999], ["C", 0.1624, 0.6645, 0.0122], ["C", 0.3301, 0.0002, 0.0146], ["C", 0.1666, 0.1675, 0.0131], ["C", 0.3343, 0.5027, 0.0123], ["C", 0.4996, 0.8352, 0.0116], ["C", 0.4991, 0.3353, 0.0134], ["C", 0.6674, 0.6692, 0.0121], ["C", 0.8332, 0.9994, 0.0141], ["C", 0.666, 0.1678, 0.0135], ["C", 0.8294, 0.499, 0.0116], ["C", 0.9998, 0.8342, 0.0153], ["C", 0.9962, 0.3307, 0.0126], ["Si", 0.1655, 0.6665, 0.0529], ["Si", 0.333, 1.0, 0.0539], ["Si", 0.1669, 0.1662, 0.0543], ["Si", 0.3342, 0.5009, 0.0538], ["Si", 0.5001, 0.8341, 0.0527], ["Si", 0.5007, 0.3339, 0.0533], ["Si", 0.6674, 0.6674, 0.0528], ["Si", 0.8324, 0.9989, 0.0537], ["Si", 0.6662, 0.1667, 0.0533], ["Si", 0.8322, 0.4999, 0.0527], ["Si", 0.9994, 0.833, 0.0542], ["Si", 0.9986, 0.3327, 0.054], ["C", 0.1667, 0.5, 0.0669], ["C", 0.3333, 0.8333, 0.0669], ["C", 0.1667, 1.0, 0.0669], ["C", 0.3333, 0.3333, 0.0669], ["C", 0.5, 0.6667, 0.0669], ["C", 0.5, 0.1667, 0.0669], ["C", 0.6667, 0.5, 0.0669], ["C", 0.8333, 0.8333, 0.0669], ["C", 0.6667, 1.0, 0.0669], ["C", 0.8333, 0.3333, 0.0669], ["C", 0.0, 0.6667, 0.0669], ["C", 0.0, 0.1667, 0.0669], ["Si", 0.1667, 0.5, 0.1072], ["Si", 0.3333, 0.8333, 0.1072], ["Si", 0.1667, 1.0, 0.1072], ["Si", 0.3333, 0.3333, 0.1072], ["Si", 0.5, 0.6667, 0.1072], ["Si", 0.5, 0.1667, 0.1072], ["Si", 0.6667, 0.5, 0.1072], ["Si", 0.8333, 0.8333, 0.1072], ["Si", 0.6667, 1.0, 0.1072], ["Si", 0.8333, 0.3333, 0.1072], ["Si", 0.0, 0.6667, 0.1072], ["Si", 0.0, 0.1667, 0.1072], ["C", 0.1667, 0.6667, 0.1206], ["C", 0.3333, 0.0, 0.1206], ["C", 0.1667, 0.1667, 0.1206], ["C", 0.3333, 0.5, 0.1206], ["C", 0.5, 0.8333, 0.1206], ["C", 0.5, 0.3333, 0.1206], ["C", 0.6667, 0.6667, 0.1206], ["C", 0.8333, 0.0, 0.1206], ["C", 0.6667, 0.1667, 0.1206], ["C", 0.8333, 0.5, 0.1206], ["C", 0.0, 0.8333, 0.1206], ["C", 0.0, 0.3333, 0.1206], ["Si", 0.1667, 0.6667, 0.1607], ["Si", 0.3333, 0.0, 0.1607], ["Si", 0.1667, 0.1667, 0.1607], ["Si", 0.3333, 0.5, 0.1607], ["Si", 0.5, 0.8333, 0.1607], ["Si", 0.5, 0.3333, 0.1607], ["Si", 0.6667, 0.6667, 0.1607], ["Si", 0.8333, 0.0, 0.1607], ["Si", 0.6667, 0.1667, 0.1607], ["Si", 0.8333, 0.5, 0.1607], ["Si", 0.0, 0.8333, 0.1607], ["Si", 0.0, 0.3333, 0.1607], ["C", 1.0, 0.5, 0.174], ["C", 0.1667, 0.8333, 0.174], ["C", 0.0, 0.0, 0.174], ["C", 0.1667, 0.3333, 0.174], ["C", 0.3333, 0.6667, 0.174], ["C", 0.3333, 0.1667, 0.174], ["C", 0.5, 0.5, 0.174], ["C", 0.6667, 0.8333, 0.174], ["C", 0.5, 1.0, 0.174], ["C", 0.6667, 0.3333, 0.174], ["C", 0.8333, 0.6667, 0.174], ["C", 0.8333, 0.1667, 0.174], ["Si", 1.0, 0.5, 0.2143], ["Si", 0.1667, 0.8333, 0.2143], ["Si", 0.0, 0.0, 0.2143], ["Si", 0.1667, 0.3333, 0.2143], ["Si", 0.3333, 0.6667, 0.2143], ["Si", 0.3333, 0.1667, 0.2143], ["Si", 0.5, 0.5, 0.2143], ["Si", 0.6667, 0.8333, 0.2143], ["Si", 0.5, 1.0, 0.2143], ["Si", 0.6667, 0.3333, 0.2143], ["Si", 0.8333, 0.6667, 0.2143], ["Si", 0.8333, 0.1667, 0.2143], ["C", 0.1667, 0.6667, 0.2277], ["C", 0.3333, 0.0, 0.2277], ["C", 0.1667, 0.1667, 0.2277], ["C", 0.3333, 0.5, 0.2277], ["C", 0.5, 0.8333, 0.2277], ["C", 0.5, 0.3333, 0.2277], ["C", 0.6667, 0.6667, 0.2277], ["C", 0.8333, 0.0, 0.2277], ["C", 0.6667, 0.1667, 0.2277], ["C", 0.8333, 0.5, 0.2277], ["C", 0.0, 0.8333, 0.2277], ["C", 0.0, 0.3333, 0.2277], ["H", 0.1667, 0.6667, 0.2505], ["H", 0.3333, 0.0, 0.2505], ["H", 0.1667, 0.1667, 0.2505], ["H", 0.3333, 0.5, 0.2505], ["H", 0.5, 0.8333, 0.2505], ["H", 0.5, 0.3333, 0.2505], ["H", 0.6667, 0.6667, 0.2505], ["H", 0.8333, 0.0, 0.2505], ["H", 0.6667, 0.1667, 0.2505], ["H", 0.8333, 0.5, 0.2505], ["H", 0.0, 0.8333, 0.2505], ["H", 0.0, 0.3333, 0.2505], ["O", 0.3471, 0.4089, 0.8717], ["Si", 0.4817, 0.1659, 0.9501], ["O", 0.3066, 0.3164, 0.7967], ["O", 0.5445, 0.0215, 0.7206], ["Si", 0.5138, 0.5182, 0.9294], ["O", 0.8819, 0.2874, 0.9166], ["O", 0.5075, 0.5101, 0.9647], ["Si", 0.6785, 0.7828, 0.8142], ["O", 0.6726, 0.8358, 0.6174], ["O", 0.2463, 0.7603, 0.6565], ["O", 0.2724, 0.5692, 0.7966], ["O", 0.1702, 0.3177, 0.6185], ["Si", 0.3759, 0.7459, 0.7975], ["O", 0.942, 0.5522, 0.9154], ["Zr", 0.4158, 0.2631, 0.8788], ["O", 0.6263, 0.8352, 0.7367], ["O", 0.6904, 0.2725, 0.7709], ["Si", 0.1878, 0.2899, 0.8606], ["O", 0.4122, 0.8284, 0.7666], ["O", 0.3395, 0.6693, 0.6166], ["O", 0.5227, 0.7655, 0.8102], ["O", 0.0088, 0.9894, 0.967], ["Si", 0.7883, 0.4545, 0.7808], ["Zr", 0.4531, 0.943, 0.8975], ["O", 0.6549, 0.6351, 0.8281], ["O", 0.7865, 0.1287, 0.8701], ["O", 0.15, 0.4839, 0.9266], ["Si", 0.5856, 0.3131, 0.7505], ["O", 0.6812, 0.3173, 0.6194], ["O", 0.9155, 0.9279, 0.7403], ["O", 0.5175, 0.8068, 0.6606], ["Si", 0.7439, 0.0012, 0.9426], ["O", 0.8241, 0.6558, 0.6173], ["O", 0.1573, 0.0411, 0.7733], ["O", 0.9124, 0.2873, 0.7172], ["O", 0.8629, 0.3468, 0.6644], ["Zr", 0.1781, 0.7554, 0.7021], ["O", 0.3789, 0.1117, 0.8098], ["O", 0.3302, 0.8424, 0.8179], ["O", 0.6813, 0.4847, 0.7597], ["O", 0.1528, 0.8341, 0.6153], ["Si", 0.9838, 0.4443, 0.9304], ["O", 0.0113, 0.8542, 0.9191], ["O", 0.0843, 0.3216, 0.673], ["O", 0.0831, 0.3183, 0.7761], ["O", 0.5984, 0.0611, 0.8266], ["O", 0.6914, 0.8586, 0.9638], ["Si", 0.4246, 0.0126, 0.8288], ["Si", 0.4025, 0.806, 0.6381], ["O", 0.7737, 0.4809, 0.8135], ["Si", 0.0864, 0.9804, 0.7418], ["O", 0.8534, 0.1708, 0.6179], ["O", 0.1093, 0.8484, 0.7299], ["Si", 0.6749, 0.9998, 0.8488], ["Si", 0.8038, 0.638, 0.6513], ["O", 0.3479, 0.182, 0.6177], ["O", 0.9701, 0.4623, 0.9648], ["O", 0.9931, 0.0042, 0.6171], ["O", 0.6308, 0.306, 0.9638], ["Si", 0.2047, 0.3926, 0.8004], ["O", 0.7571, 0.8094, 0.7838], ["Si", 0.9861, 0.3771, 0.6883], ["Si", 0.4884, 0.8611, 0.7352], ["O", 0.3391, 0.0465, 0.6945], ["Si", 0.5174, 0.1285, 0.7001], ["O", 0.7105, 0.4733, 0.6624], ["Si", 0.9004, 0.1735, 0.8962], ["Si", 0.3092, 0.1717, 0.7863], ["O", 0.2993, 0.7602, 0.9135], ["Si", 0.303, 0.6316, 0.9305], ["Zr", 0.9803, 0.1404, 0.6459], ["O", 0.1675, 0.1182, 0.7202], ["O", 0.5998, 0.394, 0.858], ["O", 0.588, 0.1767, 0.6687], ["O", 0.9422, 0.4846, 0.7705], ["O", 0.4601, 0.1288, 0.9167], ["O", 0.8699, 0.7028, 0.9654], ["O", 0.9799, 0.7022, 0.6608], ["O", 0.344, 0.1685, 0.9658], ["O", 0.3243, 0.6681, 0.9646], ["Si", 0.7739, 0.9113, 0.7566], ["O", 0.4676, 0.9539, 0.6192], ["O", 0.8141, 0.1372, 0.9657], ["Zr", 0.8634, 0.668, 0.901], ["O", 0.6773, 0.6145, 0.9177], ["O", 0.4473, 0.3556, 0.9187], ["O", 0.5447, 0.8829, 0.8686], ["O", 0.7949, 0.065, 0.7664], ["O", 0.2177, 0.154, 0.8593], ["O", 0.3851, 0.3095, 0.6831], ["Zr", 0.3387, 0.3259, 0.642], ["Si", 0.7113, 0.3251, 0.6534], ["O", 0.4039, 0.0424, 0.8625], ["O", 0.4203, 0.2261, 0.7595], ["O", 0.4886, 0.489, 0.6185], ["O", 0.6076, 0.9809, 0.9253], ["O", 0.0271, 0.5487, 0.6194], ["O", 0.7249, 0.7223, 0.663], ["O", 0.8661, 0.0386, 0.9181], ["O", 0.152, 0.8445, 0.9663], ["O", 0.4828, 0.0276, 0.9665], ["O", 0.3515, 0.7583, 0.7148], ["Si", 0.0137, 0.8514, 0.9527], ["O", 0.4316, 0.6055, 0.9209], ["Zr", 0.9012, 0.2769, 0.7584], ["Si", 0.2565, 0.1475, 0.691], ["Si", 0.6828, 0.8421, 0.652], ["O", 0.0607, 0.2494, 0.8841], ["O", 0.8014, 0.9925, 0.6655], ["O", 0.8527, 0.6397, 0.8602], ["O", 0.1391, 0.3435, 0.8323], ["Si", 0.7157, 0.5342, 0.8402], ["O", 0.155, 0.1125, 0.6633], ["Si", 0.0921, 0.7007, 0.6368], ["O", 0.7622, 0.9271, 0.8343], ["O", 0.591, 0.2807, 0.7175], ["O", 0.0649, 0.5481, 0.6974]]}, "definitions": "The barrier for holes is the channel's valence edge less the insulator's, and that for electrons is the insulator's conduction edge less the channel's. By our own rule, the glass's valence edge passes over one filled level for every 20 anions, which in oxides usually puts it 0.2 to 0.7 eV under the highest, and with nitrogen can put it further. Its conduction edge passes over up to as many empty levels that are spread over fewer than ten atoms.", "run_times": ["r²SCAN and HSE06 on the channel's crystal (8 atoms): 8 s on 16 vCPUs (Intel Xeon).", "melt, quench and vibrations of the glass with PET-MAD, 6 runs (105 atoms): 2,096 to 2,919 s each on 4 vCPUs (AMD EPYC).", "r²SCAN relaxation of the glass in the DFT code, 6 runs (105 atoms): 147 to 298 s each on 16 vCPUs (AMD EPYC, Intel Xeon).", "levels of the glass in the DFT code, once with HSE06 and twice with dielectric-dependent PBE0, 6 runs (105 atoms): 172 to 448 s each on 16 vCPUs (AMD EPYC, Intel Xeon).", "melt and quench of the insulator on the channel with PET-MAD, 10 runs (285 atoms): 717 to 1,153 s each on 16 vCPUs (AMD EPYC, Intel Xeon).", "r²SCAN relaxation of the stack in the DFT code, 10 runs (381 atoms): 196 to 439 s each on 16 vCPUs (Intel Xeon)."]}